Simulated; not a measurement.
{"formula": "CaMoO3", "space_group": "P2_1/c", "property": "thermal expansion", "method": {"name": "the quasi-harmonic approximation to first order (Grüneisen's relation), by finite displacements in r²SCAN+U", "program": "The DFT code for the forces and stresses, with our own scripts for the phonons and their sums", "known_error": "In our test of r²SCAN on 31 insulators without moments, mostly simple and all bonded in three dimensions, the mean coefficient near 300 K was typically 9% from the measured one, and nine in ten were within 20%, while the seven whose axes were compared, all uniaxial, were typically 1 × 10⁻⁶/K off along an axis and 4 at worst, which a crystal that expands more may exceed."}, "notes": ["The phonons are frozen waves at 4 special wavevectors, in supercells of up to 40 atoms, with the crystal pulled and pushed by up to 0.8%.", "The modes and the stiffness are kept as at 0 K, so above 300 K a real crystal's coefficient usually rises further than these do.", "The full quasi-harmonic approximation, which lets the crystal soften as it swells and here, as a simplification, takes each frequency as a straight line in the strain, tends to overshoot in insulators.", "The listed modes are at the volume of 0 K, and their Grüneisen parameters are for pressure from all sides. A single mode's is less sure than a group's, above all at a low frequency.", "Left out are defects, melting and other changes of phase, and any anharmonicity beyond the modes' shift with strain.", "The spins are held in their order of 0 K at every temperature, so the change of volume as that order is lost, as in Invar, is left out too, as is their heat capacity.", "Heat's excitation of an ion's low-lying d or f levels isn't calculated, so where such levels are unequally filled the axes can be far off.", "A mean coefficient is over the directions, and at one temperature unless a range is named. The bulk moduli are Reuss's bound. Those at 0 and 300 K are the static lattice's at those temperatures' volumes, so they have only the softening that comes from swelling. The modes are grouped by frequency, and their Grüneisen parameters are weighted by heat capacity. Those, the thermal pressures and any compliances are at the volume of 0 K with zero-point motion, and the mean coefficient is the thermal pressure over three times the modulus there.", "Wavevectors q are in the reciprocal axes of the conventional cell.", "The remaining notes are on the crystal's structure and ground state.", "The gap in r²SCAN+U may be too narrow, but a U on Mo or W can also open a gap in a crystal that is really a metal.", "r²SCAN+U can choose the wrong magnetic order, or give one to a crystal that really has none."], "caution": "Some of these results are doubtful; see the notes after them.", "structure": {"cell": {"a": 7.711, "b": 5.466, "c": 5.692, "beta": 89.97}, "sites": [["Ca", "4e", 0.2502, 0.0164, 0.4458], ["Mo", "2a", 0, 0, 0], ["Mo", "2b", 0.5, 0, 0], ["O", "4e", 0.0486, 0.2037, 0.6957], ["O", "4e", 0.2503, 0.5951, 0.5308], ["O", "4e", 0.4482, 0.1933, 0.709]], "relaxed_in": "r²SCAN+U (U = 2.7 eV on Mo)", "starting_structure": "a calculated one from the Alexandria database"}, "values": {"mean_linear_expansion_at_300_K_1e-6_per_K": 7.6, "expansion_by_axis_at_300_K_1e-6_per_K": {"a": 8.6, "b": 14.7, "c": -0.4}, "principal_expansions_at_300_K_1e-6_per_K": [-0.4, 8.6, 14.7], "mean_linear_expansion_by_temperature_1e-6_per_K": {"100 K": 3.1, "200 K": 6.2, "300 K": 7.6, "400 K": 8.4, "500 K": 8.8, "700 K": 9.2, "1000 K": 9.4, "1300 K": null}, "mean_linear_expansion_from_300_to_1000_K_1e-6_per_K": 8.9, "fully_quasi_harmonic_expansion_at_300_K_1e-6_per_K": 7.9, "mean_gruneisen_parameter_at_300_K": 1.47, "mean_frequency_by_third_of_the_modes_cm-1": {"lowest": 164, "middle": 303, "highest": 542}, "gruneisen_parameter_by_third_of_the_modes": {"lowest": 1.6, "middle": 1.4, "highest": 1.4}, "part_of_mean_expansion_by_third_of_the_modes_1e-6_per_K": {"lowest": 3.3, "middle": 2.6, "highest": 1.8}, "thermal_pressure_at_300_K_MPa_per_K": 4.0, "zero_point_swelling_percent_of_volume": 0.69, "volume_at_300_K_Å3_per_atom": 12.12, "density_at_300_K_g_per_cm3": 5.04, "static_bulk_modulus_GPa": 179, "bulk_modulus_at_0_K_GPa": 174, "bulk_modulus_at_300_K_GPa": 172, "heat_capacity_at_constant_pressure_at_300_K_J_per_K_mol_atoms": 19.9, "specific_heat_at_300_K_J_per_g_K": 0.542, "calculated_wavevectors": [{"at": "q = (1/2, 0, 0)", "percent_of_zone": 25.0, "modes_as_cm-1_and_gruneisen_parameter": [[75, 0.1], [75, 0.7], [81, 0.6], [85, 1.0], [136, 2.8], [138, 2.5], [156, 2.7], [158, 2.4], [158, 1.3], [160, 1.5], [173, 2.64], [185, 2.32], [188, 1.78], [190, 1.88], [192, 1.69], [199, 1.99], [216, 1.81], [219, 1.83], [223, 1.9], [237, 1.62], [238, 1.14], [240, 1.47], [242, 1.54], [251, 1.31], [251, 1.12], [269, 0.93], [277, 0.79], [278, 1.29], [306, 1.06], [311, 1.9], [312, 1.1], [315, 1.28], [331, 1.22], [334, 1.33], [338, 1.15], [348, 1.77], [348, 1.51], [348, 1.76], [363, 1.65], [378, 1.45], [405, 0.73], [407, 0.95], [410, 1.24], [418, 1.2], [426, 1.14], [431, 1.13], [447, 1.09], [454, 1.07], [506, 2.09], [508, 2.02], [510, 2.14], [524, 1.97], [583, 1.91], [586, 1.87], [623, 1.6], [629, 1.57], [709, 1.19], [710, 1.2], [736, 1.09], [739, 1.1]]}, {"at": "q = (1/2, 0, 1/2)", "percent_of_zone": 25.0, "modes_as_cm-1_and_gruneisen_parameter": [[111, 1.6], [111, 1.6], [114, 1.3], [114, 1.3], [131, 1.7], [131, 1.7], [134, 1.6], [134, 1.6], [159, 1.6], [159, 1.6], [170, 1.73], [170, 1.73], [199, 1.77], [199, 1.77], [210, 1.84], [210, 1.84], [219, 1.95], [219, 1.95], [226, 1.9], [226, 1.9], [236, 1.46], [236, 1.46], [247, 1.39], [247, 1.39], [265, 1.58], [265, 1.58], [273, 1.32], [273, 1.32], [299, 0.93], [299, 0.93], [308, 1.37], [308, 1.37], [317, 1.35], [317, 1.35], [337, 0.93], [337, 0.93], [362, 1.32], [362, 1.32], [376, 1.51], [376, 1.51], [388, 1.12], [388, 1.12], [410, 1.28], [410, 1.28], [449, 0.98], [449, 0.98], [452, 1.06], [452, 1.06], [562, 1.89], [562, 1.89], [570, 1.88], [570, 1.88], [586, 1.79], [586, 1.79], [588, 1.77], [588, 1.77], [723, 1.14], [723, 1.14], [730, 1.14], [730, 1.14]]}, {"at": "q = (1/2, 1/2, 0)", "percent_of_zone": 25.0, "modes_as_cm-1_and_gruneisen_parameter": [[117, 0.4], [117, 0.4], [120, 1.3], [120, 1.3], [129, 1.1], [129, 1.1], [138, 2.5], [138, 2.5], [147, 1.9], [147, 1.9], [161, 1.2], [161, 1.2], [201, 2.32], [201, 2.32], [207, 2.43], [207, 2.43], [220, 1.48], [220, 1.48], [221, 1.94], [221, 1.94], [237, 1.72], [237, 1.72], [247, 1.44], [247, 1.44], [251, 1.73], [251, 1.73], [263, 1.38], [263, 1.38], [307, 1.03], [307, 1.03], [318, 0.77], [318, 0.77], [329, 1.15], [329, 1.15], [339, 1.57], [339, 1.57], [363, 1.05], [363, 1.05], [368, 1.51], [368, 1.51], [389, 1.27], [389, 1.27], [400, 1.25], [400, 1.25], [454, 0.99], [454, 0.99], [467, 1.04], [467, 1.04], [560, 1.9], [560, 1.9], [569, 1.89], [569, 1.89], [586, 1.8], [586, 1.8], [589, 1.79], [589, 1.79], [724, 1.13], [724, 1.13], [726, 1.13], [726, 1.13]]}, {"at": "q = (1/2, 1/2, 1/2)", "percent_of_zone": 25.0, "modes_as_cm-1_and_gruneisen_parameter": [[120, 1.1], [120, 1.1], [124, 0.8], [124, 0.8], [137, 1.5], [137, 1.5], [138, 1.6], [138, 1.6], [153, 0.9], [153, 0.9], [159, 0.6], [159, 0.6], [183, 1.93], [183, 1.93], [183, 1.51], [183, 1.51], [201, 0.94], [201, 0.94], [213, 1.2], [213, 1.2], [226, 2.21], [226, 2.21], [233, 1.85], [233, 1.85], [271, 1.5], [271, 1.5], [278, 1.78], [278, 1.78], [292, 1.69], [292, 1.69], [313, 1.7], [313, 1.7], [345, 1.89], [345, 1.89], [351, 1.22], [351, 1.22], [365, 1.32], [365, 1.32], [366, 0.79], [366, 0.79], [396, 1.4], [396, 1.4], [397, 1.31], [397, 1.31], [465, 1.25], [465, 1.25], [468, 0.99], [468, 0.99], [507, 1.9], [507, 1.9], [513, 2.04], [513, 2.04], [593, 1.78], [593, 1.78], [594, 1.8], [594, 1.8], [725, 1.14], [725, 1.14], [728, 1.15], [728, 1.15]]}]}, "measured": ["Measured on CaMoO3 (perovskite type, Pnma): density 5.171 g/cm³ (X-ray cell volume).", "Measured on CaMoO3 (perovskite, Pnma): linear thermal expansion coefficient 11 10⁻⁶/K (300 to 1273 K, oxygen-deficient, in air, N2 or H2).", "Measured on CaMoO3 (Pnma): volume 11.84 Å³/atom (diffraction)."], "ground_state": {"method": "r²SCAN+U", "program": "dft", "energy_above_hull_meV_per_atom": 0, "magnetic_order": "antiferromagnetic"}, "notes_on_the_results": {"notes": ["As a check, a set that samples the zone more coarsely (one special wavevector, in a supercell of 40 atoms) gives a mean coefficient of 7.8 × 10⁻⁶/K and a mean Grüneisen parameter of 1.50, both at 300 K. In one direction the two sets' coefficients differ by up to 0.6 × 10⁻⁶/K. Both sets were chosen by the learned potential PET-OMat, which gives 3.9 × 10⁻⁶/K for the mean coefficient at 300 K, on a structure that the potential relaxed and DFT didn't.", "By 1300 K its length in one direction has changed by over 1.7%, beyond which this first-order theory isn't trusted. At face value, and if the crystal stays solid, its mean coefficient is 9.5 × 10⁻⁶/K at 1300 K, which isn't counted as a result.", "In the coarser set of wavevectors, the Grüneisen parameters of the groups of modes differ by up to 0.08, and their mean frequencies by up to 1%.", "No mode at these wavevectors has a negative Grüneisen parameter.", "In so low a symmetry the expansion's principal directions needn't be the cell's axes. That of the lowest coefficient lies at 88° to a, 90° to b and 2° to c, and that of the highest at 90° to a, 0° to b and 90° to c. At the rate that holds at 300 K, β changes by −0.03° for each 1000 K.", "In DFT the crystal has no imaginary mode at the wavevectors that were calculated for these numbers, near the volume that zero-point motion gives it. It is stable throughout the zone in the learned potential PET-OMat, on a structure that the potential relaxed and DFT didn't.", "A separate calculation of its harmonic spectrum, by frozen waves, found no imaginary mode at its own wavevectors.", "The remaining notes are on the crystal's structure and ground state.", "The crystal's structure is within 0.1 Å of space group Pnma."]}, "run_times": {"this_property": ["The learned potential PET-OMat, relaxation, and quasi-harmonic phonons in supercells (20-atom unit cell): 2.0 min on 16 vCPUs (AMD EPYC).", "r²SCAN+U single point, 672 runs (spin-polarised): from 13 s (20 atoms, 96 k-points) to 7.0 min (40 atoms, 4×4×4 k-mesh) on 16 vCPUs, summing to 22 h.", "Together these used 350 vCPU-hours."]}}